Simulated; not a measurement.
{"formula": "CaPu(PO4)2", "space_group": "C2/m", "property": "magnetic ordering temperature, exchange couplings and magnons", "method": {"name": "r²SCAN+U (U = 1 eV on Pu) fit to collinear orders' energies, with a classical Monte Carlo", "program": "The DFT code and UppASD 6.0.2", "known_error": "Our tests had too few crystals with such spins to give its error."}, "notes": ["These values belong to the calculated collinear order, which may well not be the real one, and another order would have others.", "The couplings are from the energies of collinear orders, with the relaxed crystal held. 10 runs were made, in cells of up to 24 atoms. The k-meshes have 30 to 45 points.", "The Curie–Weiss temperature is much rougher than an ordering temperature, and can have the wrong sign where couplings compete.", "With the same couplings, quantum spins S would have mean-field and Curie–Weiss temperatures (S + 1)/S times as large as these classical ones.", "With a U the couplings and magnons may still be too strong. Classical spins order too low, which can hide that in the temperature.", "The remaining notes are on the crystal's structure and ground state.", "r²SCAN+U can choose the wrong magnetic order, or give one to a crystal that really has none."], "caution": "Some of these results are doubtful; see the notes after them.", "structure": {"cell": {"a": 7.939, "b": 5.339, "c": 7.631, "beta": 89.77}, "sites": [["Ca", "2a", 0, 0, 0], ["Pu", "2c", 0, 0, 0.5], ["P", "4i", 0.3752, 0, 0.7487], ["O", "4i", 0.2699, 0, 0.5773], ["O", "4i", 0.2797, 0, 0.9178], ["O", "8j", 0.0135, 0.2602, 0.2634]], "relaxed_in": "r²SCAN+U (U = 1 eV on Pu)", "starting_structure": "a calculated one from the Open Quantum Materials Database"}, "values": {"curie_temperature_K": null}, "ground_state": {"method": "r²SCAN+U", "program": "dft", "energy_above_hull_meV_per_atom": 68, "magnetic_order": "ferromagnetic", "kind_of_order_is_decided_in_this_method": false}, "notes_on_the_results": {"notes": ["Because of the f moments of Pu, none of the figures below is given as a value.", "They are fitted to E = −Σ J e·e over pairs of unit vectors, so a positive J favours parallel spins. There are 5 couplings, out to 9.3 Å, which take in those of longer bonds. The fit has no separate term for 3 bonds within that reach, the shortest at 7.94 Å, so their couplings are either missing or taken in by others. They have as many terms as there are energies, so nothing tests the fit. The spins are Pu 4.0 μB, by the orders' net moments. Spin–orbit coupling is left out, and the functional describes the f moments of Pu badly, so what follows may be far from the truth.", "The chief couplings in meV, each with the first atom's number of such neighbours: Pu–Pu +0.28 (4 at 4.78 Å), −0.12 (2 at 5.34 Å), 0.00 (2 at 7.63 Å), 0.00 (4 at 8.99 Å), 0.00 (4 at 9.31 Å).", "All of one atom's couplings add up to: Pu +0.89 meV.", "Cooled in UppASD, the model ends in another collinear order, under 0.01 meV per spin below this order. That gain is 0.2% of the cooled state's energy. In that state the Pu–Pu pairs at 7.63 Å that are parallel in this order have a mean cosine of −1.00, and the Pu–Pu pairs at 8.99 Å that are parallel in this order have a mean cosine of −1.00.", "In a classical Monte Carlo (UppASD) the cooled state orders at 1.1 K, against 3.5 K in mean field. That state isn't the collinear order that was calculated. In one direction its order has next to no stiffness, since its layers or chains are hardly coupled or since couplings cancel, and a lone layer or chain of such spins never quite orders. So the Monte Carlo's figure is only an estimate: the temperature at which the order spreads across the finite sample that was simulated, or across one of its layers. Whether and where the real crystal orders would depend on its anisotropy and on quantum fluctuations, which are left out. The Curie–Weiss temperature is +3.4 K for these classical spins.", "The remaining notes are on the crystal's structure and ground state.", "The crystal lies 68 meV per atom above another structure of this formula, one from Alexandria in space group I-4m2.", "The ground state's moments on plutonium are the spins alone, without the orbital moments that spin–orbit coupling brings. The real moments on plutonium, and their order, may be quite different, or they may vanish.", "The magnetic order is undecided, since the lowest states are too close to rank with confidence.", "The gap depends on the order: in r²SCAN+U and on the same k-points, another state, with opposed spins and no net moment, has a gap that is 0.05 eV wider."]}, "run_times": {"this_property": ["r²SCAN+U single point, 6 runs (24 atoms, spin-polarised): from 20 s (36 k-points) to 39 s (45 k-points) on 16 vCPUs, summing to 2.9 min.", "r²SCAN+U single point, 4 runs (24 atoms, spin-polarised): from 24 s to 84 s (both of those: 30 k-points) on 4 vCPUs, summing to 2.8 min.", "UppASD, classical Heisenberg Monte Carlo temperature scan with the model's ground state and spin waves (1 spin and 8 couplings per cell, supercells of some thousands of spins): 38 s on 16 vCPUs (AMD EPYC).", "Together these used 67 vCPU-minutes."]}}